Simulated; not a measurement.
{"film": "amorphous In–Ge oxide (In:Ge = 5:1)", "defect": "one added H", "series": "Added H atoms in amorphous In–Ge oxide (In:Ge = 5:1), from site to site", "method": "Plane-wave PAW DFT in our DFT code, at the one k-point (¼, ¼, ¼) and at the film's own fixed lattice. r²SCAN found the structures, with the middle of a smooth cutoff at 330 eV in the searches and then at 540 eV. HSE06, DD-PBE0 and HISS are single points at those structures, at 510 eV. DD-PBE0 has 1/ε∞ = 0.26 of exact exchange, by the film's calculated ε∞, and HISS is a double range-separated hybrid. An even number of electrons was relaxed without spin, and then tested for a lower magnetic state in r²SCAN, but in the hybrids only at saddles with a narrow gap. \"HSE06, relaxed\" is no single point, but has each structure converged again in HSE06. At each charge DFT relaxed starting structures about the site, and for a full shell that stayed there a learned potential proposed more. The lowest form at the site was taken, which needn't be the lowest in the cell. Where hops were searched, it then settled, step by step, into any lower minimum that it reaches with its electrons kept, either over less than 0.2 eV or, if that minimum is no hop away, by a way no higher than its lowest hop. Values are for the settled form unless they say otherwise. H was searched throughout one sphere, of radius 3.5 Å about an O, so its forms lie at different places. At +1 it's a hydroxyl. At −1 it was searched as H⁻ on metal, and separately as a hydroxyl beside two electrons that metals trap within 4.2 Å of the H, and a level takes the lower of those in each method unless it says otherwise. That second search mostly began by drawing two metals together as the O between them made way, or by making room for a lone pair on any Sn, Sb or Ge. It had no learned potential, hops or settling, so how fast its form arises is unknown, and charge 0 wasn't started from it. A formation energy has the Fermi level at the conduction edge, counts O from ½O₂ and H from ½H₂ at rest, and has Kumagai and Oba's correction for a charge's images. A level (q/q′) is the Fermi level at which those charges tie. Levels are counted from the same method's conduction edge in the perfect cell, with its atoms at rest, so a negative one is in the gap and a positive one in the band. That edge is at Γ, from a 2×2×2 mesh. Electrons that spread over more than a quarter of the atoms are the band's, and give no value. Atoms' shares and charges, lengths and harmonic wavenumbers are r²SCAN's. A free energy adds the ideal gas and three modes for each atom that comes or goes, and no other change in the film's vibrations or edges. To see whether the glass itself had relaxed, each full shell's form was undone, with any missing O put back in the best of up to 25 holes. A form one hop away wasn't, and may include such a gain. It's the end of one of the lowest few hops, and others may end lower. A metal counts as bonded to O and to H within 2.65 and 2.45 Å for In and 2.35 and 2.1 Å for Ge. A bond to O is broken or made if it passes that by 0.15 Å on both sides. Coordinates are in Å from the O, the vacant site, the H or the middle of two H.", "film's_making": "The film is modelled by 6 cubic and periodic cells of 155 atoms, with no surface and no hydrogen of their own. They're fully oxidised (In at +3, Ge at +4), so no cation dopes them, and they have no carriers. A learned potential cooled each from a melt, at 30 K/ps from 1,900 to 700 K, at no pressure. Its cations began mixed at random, and cells so small can't show whether they would separate. 1 more of this film's cells was dropped for beginning to crystallise. r²SCAN relaxed the cells to zero pressure, though a cube keeps a shear stress, mostly of 1 to 2 GPa, and aged them: it put a vacancy (neutral, and +2) or a proton at each O, or a hydride beside each metal atom, relaxed, undid that and relaxed again, and kept forms that were over 0.04 eV lower with no O–O or metal–metal bond. A wider search can still find lower ones. A sputtered or ALD film isn't made so, and its structure may differ.", "known_errors": "A random sample of defects was repeated, across some tens of amorphous oxides of In or Sn with various other cations. At the same structures, 34 r²SCAN levels differed in VASP by 0.03 eV, and 70 formation energies by 0.05 (root mean squares; 2 and 4% of the gap). From each method's conduction edge, 136 levels lay on average 0.53 eV higher in r²SCAN than in the RPA with G₀W₀'s edge, and 0.38 higher in HSE06 (20 and 14% of G₀W₀'s gap). DD-PBE0's and HISS's differed from the RPA's by 2 and 4% of it (root mean squares), though their gaps are 19 and 23% wider. None of those was a one-electron level, or that of a hydroxyl's own search. At 16 sites in ten oxides with other cations than In, Ga and Zn, about 50% more starts were added to r²SCAN's search for a hydroxyl at −1. Fourteen kept their energy within 0.05 eV. One came out 0.09 eV higher, and one 0.74 lower, which lowers its level by about a third of r²SCAN's gap. The following tests are of the same methods in amorphous In–Ga–Zn oxides. At 34 sites r²SCAN's search was repeated with twice the effort and another seed. Of their 60 forms, 49 kept their energy within 0.05 eV. Seven came out lower, by up to 0.4 eV (about 30% of r²SCAN's gap), and four higher, by up to 0.75. Forms in five compositions were relaxed again in cells eight times as large, in r²SCAN at the lower cutoff and with no new search. Some bare vacancies then gave their electrons to the band, and fell by 0.4 to 1.5 eV (30% of r²SCAN's gap or more), so the small cell can hold forms that a film wouldn't. They were all three neutral ones whose filled level lay within 0.3 eV of the conduction edge, three of 13 from there to 0.7, and seven of nine at +1 within 0.6, but none of 13 deeper forms. With electrons kept at the defect, 39 levels moved by 0.05 eV (root mean square; 4% of that gap), and 81 formation energies by 0.06, but 20 others, in which more than five atoms move over 0.5 Å, by 0.18 (15%). Those tests were made before the hydroxyl was searched at −1. With about twice the starts its energy stayed within 0.05 eV at 17 of 24 sites, fell at six, by up to 0.3 eV (about 25% of r²SCAN's gap), and rose at one, by 0.4. A site then also starts from the whole cell's other minima, which lowered about one in eight, by a median of 0.3 eV and up to 1.2. Others may be missed by as much. In cells eight times as large, 20 forms with two electrons trapped beside one H were relaxed again too. Five of the nine whose filled level lay over r²SCAN's conduction edge or within 0.3 eV of it gave them to the band, but none of 11 deeper ones. With their electrons kept, their levels moved by 0.05 eV (root mean square; 3% of r²SCAN's gap). With the hydroxyl, 13 r²SCAN levels differed in VASP by 0.02 eV (2% of the gap), and 11 lay on average 0.57 eV over the RPA's, HSE06's 0.36 over, DD-PBE0's 0.04 under and HISS's 0.06 over (19, 12, 1 and 2% of G₀W₀'s gap). The correction for images puts its whole charge at the H, which by a model of two point charges lowers its level by about 0.02 eV.", "lab_check": "Nothing that this method gives for defects in this film has been checked against measurements. Against six measured amorphous oxides with Sn or Mg, HSE06's gaps were on average 31% too narrow, and HISS's and DD-PBE0's 12 and 15% off (root mean squares). What follows is of the same method in oxides of In, Ga and Zn alone. We found no measured thermodynamic level or formation energy of this defect in an amorphous film, so those and their trends with composition are unchecked. r²SCAN and HSE06 make H a shallow donor in crystalline ZnO, In₂O₃ and β-Ga₂O₃, as H or muonium is observed to be, while DD-PBE0 and HISS put its (+1/−1) level 0.3 eV under β-Ga₂O₃'s conduction edge. In dense amorphous InGaZnO₄ each method makes the lowest H⁺ stabler than the lowest H⁻ up to the conduction edge, in all eight cells, and in HSE06 no neutral atom was stable at any of 58 sites, as measured carriers and muons imply. A hydroxyl beside two trapped electrons, which was searched after that check, is stabler than the cell's lowest H⁺ at the edge in one of them in DD-PBE0 and HISS, and in none in r²SCAN or HSE06. With no bar set, H⁻'s filled level there (at the 50 or so sites where it stood out from the valence band) was on average 27% shallower in HSE06 than a measured state that grows with H but may be OH's, and 3 to 6% deeper in HISS and DD-PBE0. Five of hydrogen's harmonic wavenumbers in crystalline ZnO and In₂O₃ were 5.3% from measured ones in r²SCAN (root mean square, with the stretches' anharmonicity taken out), which just misses our bar of 5%. HSE06's gap of amorphous InGaZnO₄ is 21% under measured ones, and DD-PBE0's and HISS's are 8 to 9% over.", "cell": {"atoms": "In50 Ge10 O95", "side_Å": 12.67, "film's_density_g/cm³": 6.45}, "site": "cell 4, site 73, an O that was chosen at random, apart from its cell's others", "cell's_gap_eV": {"r²SCAN": 1.29, "HSE06": 2.28, "DD-PBE0": 3.07, "HISS": 3.24, "HSE06, relaxed": 2.34}, "calculated_static_permittivity_in_the_correction": 15.0, "charges": [{"charge": "+1", "starting_structures": "59, of which 12 went to another place or bonding", "hydrogen_is": "a hydroxyl", "hydrogen": [{"nearest_O_Å": 0.977, "next_O_Å": 2.09, "between_those_O_Å": 2.72, "nearest_O's_metals": "In at 2.21 Å (6 O), In at 2.24 Å (6 O), In at 2.25 Å (6 O)", "Bader_charge_e": 0.61}], "from_the_chosen_site_Å": 1.32, "film's_change": {"furthest_move": "O by 0.89 Å", "move_over_0.5_Å": "4 O, 1 Ge and 1 In", "bonds_broken": "5 In–O and 1 Ge–O", "bonds_made": "7 In–O"}, "atoms_within_3.5_Å_xyz": "H 0.00 0.00 0.00; O -0.72 0.56 0.35; O 1.45 -0.78 1.28; O 0.82 0.67 -1.95; O -0.52 -2.19 -0.18; In 0.05 0.43 2.46; In -0.51 2.14 -1.21; In -2.29 -1.00 0.42; O -1.37 -1.18 2.46; In 1.85 -2.46 0.08; Ge 3.02 0.08 1.24; O 0.68 3.32 0.11; O 3.12 1.50 0.22", "H's_wavenumbers_cm⁻¹": [3568, 944, 892], "formation_energy_eV": {"r²SCAN": -1.53, "HSE06": -1.32, "DD-PBE0": -0.99, "HISS": -1.03, "HSE06, relaxed": -1.24}, "of_which_the_images'_correction_in_r²SCAN_eV": 0.11}, {"charge": "0", "searched_without": "any start from the hydroxyl beside trapped electrons, which with one electron may be a form too, and the lowest", "starting_structures": "2, of which 1 trapped their charge elsewhere in the film and 1 gave electrons to the conduction band", "no_form": "r²SCAN found none here, and the hybrids weren't tried."}, {"charge": "−1", "searched_as": "H⁻ on metal", "starting_structures": "45, of which 17 gave electrons to the conduction band and 5 went to another place or bonding", "hydrogen_is": "H on metal", "hydrogen": [{"nearest_O_Å": 2.722, "its_metals": "In at 1.89 Å (5 O), In at 2.00 Å (4 O)", "Bader_charge_e": -0.46}], "from_the_chosen_site_Å": 2.66, "film's_change": {"furthest_move": "O by 2.28 Å", "move_over_0.5_Å": "5 O and 2 In", "bonds_broken": "6 In–O", "bonds_made": "6 In–O and 2 Ge–O"}, "atoms_within_3.5_Å_xyz": "H 0.00 0.00 0.00; In 0.33 -0.45 -1.80; In -0.85 1.55 0.93; O 0.32 2.03 -1.79; O -1.29 0.24 2.42; O 2.45 -0.64 -1.43; O -2.35 1.65 -0.55; In 2.99 0.57 0.07; O 0.28 -2.57 -1.63; O -0.65 -2.76 1.43; O -1.97 -1.16 -2.29; O 0.51 2.82 1.83; In -1.70 -2.84 -0.83; O 1.22 -1.09 3.00", "H's_wavenumbers_cm⁻¹": [1361, 846, 506], "formation_energy_eV": {"r²SCAN": 1.57, "HSE06": 1.46, "DD-PBE0": 1.12, "HISS": 1.17, "HSE06, relaxed": 1.42}, "of_which_the_images'_correction_in_r²SCAN_eV": 0.06, "a_lower_form_one_hop_away": {"hop": "from H on metal to a hydroxyl", "barrier_in_r²SCAN_eV": 0.88, "formation_energy_eV": {"r²SCAN": 1.41, "HSE06": 1.23, "DD-PBE0": 0.9, "HISS": 1.01, "HSE06, relaxed": 1.19}}}, {"charge": "−1", "searched_as": "a hydroxyl beside two trapped electrons", "starting_structures": "111, of which 12 went to another place or bonding, 60 gave electrons to the conduction band and 6 trapped their charge elsewhere in the film", "hydrogen_is": "a hydroxyl", "hydrogen": [{"nearest_O_Å": 0.973, "next_O_Å": 2.47, "between_those_O_Å": 3.38, "nearest_O's_metals": "In at 2.21 Å (5 O), In at 2.29 Å (4 O), In at 2.35 Å (6 O)", "Bader_charge_e": 0.58}], "trapped_electrons": {"of_the_highest_filled_level": "In with 4 O has 20% (and gains 0.60 e), In with 5 O has 14% (and gains 0.41 e)", "closest_of_those_metals": "In–In at 2.82 Å, against 3.28 in the perfect film"}, "from_the_chosen_site_Å": 2.51, "film's_change": {"furthest_move": "O by 2.16 Å", "move_over_0.5_Å": "3 O and 1 In", "bonds_broken": "4 In–O", "bonds_made": "3 In–O and 1 Ge–O"}, "atoms_within_3.5_Å_xyz": "H 0.00 0.00 0.00; O 0.14 0.73 -0.63; O -1.04 -2.09 0.82; O 0.83 -0.47 2.28; O -1.65 0.83 1.73; In -1.25 2.20 0.27; In 2.45 1.16 -0.65; In 1.21 -2.23 1.17; In 0.25 0.02 -2.80; O -0.19 -2.00 -2.26; O 2.86 -0.72 0.76; O 2.34 -0.17 -2.21; In -2.70 -0.94 1.55; Ge 2.38 0.39 2.33; O 2.54 1.84 1.35", "H's_wavenumbers_cm⁻¹": [3636, 914, 698], "trapped_electrons'_Kohn–Sham_level_eV": {"r²SCAN": 0.0, "HSE06": -0.46, "DD-PBE0": -1.17, "HISS": -0.9, "HSE06, relaxed": -0.79}, "formation_energy_eV": {"r²SCAN": 0.59, "HSE06": 0.49, "DD-PBE0": 0.18, "HISS": 0.4, "HSE06, relaxed": 0.44}, "of_which_the_images'_correction_in_r²SCAN_eV": 0.03, "to_add_for_a_free_energy_eV": {"for its H, against 0.05 bar of H₂": {"100 °C": 0.44}}, "relaxed_at_+1,_in_r²SCAN_at_the_lower_cutoff": {"over_the_form_given_at_+1_eV": 0.87, "film's_furthest_atom_from_its_first_place_Å": 1.32}}], "level_(+1/−1)_from_the_conduction_edge_eV": {"r²SCAN": 1.06, "HSE06": 0.9, "DD-PBE0": 0.58, "HISS": 0.71, "HSE06, relaxed": 0.84}, "that_level_with_each_form_at_−1_eV": {"searched as H⁻ on metal": {"r²SCAN": 1.55, "HSE06": 1.39, "DD-PBE0": 1.06, "HISS": 1.1, "HSE06, relaxed": 1.33}, "searched as a hydroxyl beside two trapped electrons": {"r²SCAN": 1.06, "HSE06": 0.9, "DD-PBE0": 0.58, "HISS": 0.71, "HSE06, relaxed": 0.84}}, "that_level_with_the_lower_forms_one_hop_away_eV": {"r²SCAN": 1.06, "HSE06": 0.9, "DD-PBE0": 0.58, "HISS": 0.71, "HSE06, relaxed": 0.84}, "stable_charge_at_the_conduction_edge,_before_any_hop": {"r²SCAN": "+1", "HSE06": "+1", "DD-PBE0": "+1", "HISS": "+1", "HSE06, relaxed": "+1"}, "those_methods_agree_on_it": true, "repeats": [{"method": "r²SCAN in VASP 6.6.1, with its usual PAW potentials (In_d, Ge_d, O and H), at 600 eV and at the same k-point and structures. Where a filled level lies within 0.5 eV of the conduction edge, the lower of a singlet and a triplet is taken. A charged cell's PBEsol start warns of BRMIX, as it begins from neutral atoms. The gases, the alignment, the gap and the edge are VASP's own, the last two from a run at Γ alone.", "cell's_gap_eV": 1.26, "formation_energy_by_charge,_with_the_first_form_at_−1_eV": {"+1": -1.51, "−1": 1.52}, "level_(+1/−1)_with_the_first_form_at_−1,_from_the_conduction_edge_eV": 1.52}, {"method": "Exact exchange with RPA correlation in our DFT code, on r²SCAN's orbitals, with a screening cutoff of 200 eV and at the same k-point and structures. The program warns of so coarse a mesh, but in one InGaZnO₄ cell a 2×2×2 one moved a level and two barriers by under 0.01 eV (about 1% of a barrier). The gap and the edge are G₀W₀'s, on r²SCAN, with a 2×2×2 mesh and a screening cutoff of 100 eV, and the images' correction is r²SCAN's.", "cell's_gap_eV": 2.48, "level_(+1/−1)_with_the_first_form_at_−1,_from_the_conduction_edge_eV": 0.99}], "notes": ["In the second form at −1, in r²SCAN, the highest filled level lies over the conduction edge or within 0.3 eV of it, so in a larger cell the band may take its electrons.", "In the second form at −1, the film doesn't go back once the defect is undone, but in r²SCAN stays 0.41 eV over where it began."], "note_on_the_runs": "A run of rough relaxations has up to four, with the time of all and the steps of the longest.", "run_times": ["rough r²SCAN relaxations of a search, in our DFT code, 64 runs (155 to 156 atoms): 49 to 2,242 s each on 4 vCPUs (AMD EPYC, Intel Xeon).", "relaxations with a learned potential, and not DFT, 2 runs (156 atoms): 6 to 7 s each on one shared H100.", "r²SCAN relaxation and single point, in our DFT code, 6 runs (155 to 156 atoms): 197 to 532 s each on 8 vCPUs (AMD EPYC, Intel Xeon).", "single points in HSE06, DD-PBE0, HISS, with the search for lower states, in our DFT code, 4 runs (155 to 156 atoms): 36 to 87 s each on one H100.", "HSE06 relaxation and single point, in our DFT code, 4 runs (155 to 156 atoms): 20 to 30 s each on one H100.", "r²SCAN force constants by finite differences, in our DFT code, 3 runs (156 atoms): 475 to 1,069 s each on 8 vCPUs (Intel Xeon).", "the molecule H₂ in each method, in our DFT code (2 atoms): 46 s on one H200.", "single point with r²SCAN, then GW, in our DFT code (155 atoms): 42 s on one H100.", "single point with r²SCAN, then the RPA, in our DFT code, 2 runs (156 atoms): 76 to 80 s each on one H100.", "single points in r²SCAN, HSE06, DD-PBE0, HISS, with the search for lower states, in our DFT code (155 atoms): 99 s on one H100.", "single points in HSE06, with the search for lower states, in our DFT code (155 atoms): 52 s on one H100."]}